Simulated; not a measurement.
{"formula": "Gd16Ir4In4O", "space_group": "F-43m", "property": "Bader charges", "method": {"name": "r²SCAN, with Bader's analysis of the density", "program": "our DFT code", "known_error": "In our tests on over 100 crystals, our DFT code's and VASP's mean charges of an element differed by 0.01 e in the median, and by about 0.3 e at most, in perchlorates, where our DFT code's match a calculation with all the electrons."}, "notes": ["Sites are numbered by element in the order of the structure's list, and are given only where an element's atoms differ by 0.05 e or more.", "A range is over the atoms of one site, which the magnetic order or its distortion makes unlike.", "A Bader charge is not an oxidation state: in a salt it's usually smaller, and in an alloy it also counts how the atoms share the space.", "Our own script averages the atoms' charges, and gives any maximum of the density on a bond between two like atoms of a non-metal or metalloid to those atoms.", "Electrons between the atoms, as in an electride, count as an atom's unless the density has a maximum there.", "The values leave out spin–orbit coupling.", "The remaining notes are on the crystal's structure and ground state.", "r²SCAN can choose the wrong magnetic order in a metal."], "caution": "The crystal's structure or ground state is in some doubt; see the notes after the results.", "structure": {"cell": {"a": 13.729}, "sites": [["Gd", "16e", 0.4018, 0.4018, 0.4018], ["Gd", "24f", 0.1835, 0, 0], ["Gd", "24g", 0.5581, 0.25, 0.25], ["Ir", "16e", 0.609, 0.609, 0.609], ["In", "16e", 0.1684, 0.1684, 0.1684], ["O", "4a", 0, 0, 0]], "relaxed_in": "r²SCAN", "starting_structure": "a calculated one from the Open Quantum Materials Database"}, "values": {"mean_charges_e": {"Gd": 1.06, "Ir": -2.5, "In": -1.38, "O": -1.49}, "charges_of_unlike_sites_e": {"Gd1": 1.24, "Gd2": {"from": 0.86, "to": 0.98}, "Gd3": 1.1}, "mean_basin_volumes_Å3": {"Gd": 22.6, "Ir": 33.9, "In": 34.0, "O": 13.6}}, "ground_state": {"method": "r²SCAN", "program": "our DFT code", "energy_above_hull_meV_per_atom": 2, "magnetic_order": "ferrimagnetic", "kind_of_order_is_decided_in_this_method": false}, "notes_on_the_results": {"notes": ["The remaining notes are on the crystal's structure and ground state.", "The magnetic order is undecided, since the lowest states are too close to rank with confidence.", "In its magnetic order, a distortion strains the crystal by up to 0.4% and shifts atoms by up to 0.05 Å, which is averaged out in the structure that is given."]}, "run_times": {"this_property": ["Our DFT code, r²SCAN single point with Bader charges (25 atoms, 6×6×6 k-mesh, spin-polarised): 41 min on 16 vCPUs (Intel Xeon)."]}}